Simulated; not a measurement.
{"material": "amorphous SiO₂/largely crystalline HfO₂ with an oxide layer of 50% Be and 50% C, at 3.6×10¹⁴ cations/cm²", "family": "thinner and thicker dipole layers between amorphous silica and largely crystalline hafnia", "design": {"dopant": "Be", "codopant": "C", "share": 50, "cations": 4}, "added_cations_1e14_per_cm2": {"Be": 1.81, "C": 1.81}, "method": "Learned potentials made this structure. NEP89 quenched the two films, and PET-MAD relaxed them, and then, with every mass set to 25 u, melted the middle of the stack at 5000 K, held it at 3200 K for 4.5 ps, cooled it to 1400 K in 9 ps and then to 100 K, and relaxed it. r²SCAN at 500 eV (PAW, Γ point, dipole correction) then relaxed it for up to 12 steps, towards 0.12 eV/Å. Atoms tagged 0 stayed where the potentials put them, and those tagged 2 moved as one body. The undoped stacks' and crystalline oxides' values were calculated beforehand in the DFT code, with the same PAW files. A threshold shift is the vacuum step of a blank, which is the same stack with a layer of HfO₂, less this stack's. In trials with C alone, at eight cations a cell, no chain of bonds joined the silica to the hafnia in 12 of 16 cells. The shift of such a cell is that of two separate faces with the oxide between them, and not of a bonded gate stack. About half of the carbon was free CO₂. The blank's layer has as many cations as this one. What HSE06 adds to the blank is taken from a blank with eight. No cell was tested for whether bonds still join the silica to the hafnia.", "check_against_measurements": "At this dose the method failed its check. With La, Al and Y, mean shifts from the blank were 0.165 V off, where predicting no shift gives 0.166, though the three came out in the measured order. From the stack with no layer, which wasn't the check's zero, they were 0.05 V off. The measured values were interpolated or scaled from other doses, and the other elements and quantities are unchecked at this one. No measured shift was compared for Be. No measured shift was compared for C.", "limits": "There is no silicon channel, gate metal or fixed charge, and the layer was put at the interface by hand. The potentials have no explicit long-range electrostatics. PET-MAD's energies favour large dipoles more than r²SCAN's do, so it probably exaggerates differences between layers. The slab's free faces can set its gap. The melt's height is fixed by an assumed volume for each oxide, which the added thickness mostly repeats.", "note": "This is one small glass. Its step scatters from glass to glass by 0.6 to 1.2 V, depending on the layer, so only the mean of many is a prediction. A state's shares are as the DFT code divides it among the atoms, and another division would give other shares.", "zero_of_the_shifts": "The blank only adds HfO₂ to HfO₂, which should shift nothing, yet its vacuum step lies 0.21 ± 0.05 V from that of the stack with no layer, for an unknown cause. So the zero of these shifts is unsure by about that much, and those from the blank were mostly more negative than the measured ones. This layer's mean shift is negative from the blank and positive from the stack with no layer, so the calculation doesn't show which way it moves a threshold.", "threshold_shift_of_all_cells_V": {"mean": -0.078, "standard_error": 0.097, "cells": 120, "mean_from_the_stack_with_no_layer": 0.145}, "r2SCAN": {"vacuum_step_hafnia_less_silica_eV": -0.829, "slab_gap_eV": 4.42, "highest_filled_state_shares": {"O": 0.95, "Si": 0.0, "Hf": 0.05, "C": 0.0, "Be": 0.0}, "lowest_empty_state_shares": {"O": 0.39, "Si": 0.0, "Hf": 0.6, "C": 0.0, "Be": 0.01}, "threshold_shift_V": -1.014, "largest_force_left_eV_per_angstrom": 0.088, "dopants": {"Be": {"effective_coordination_number": 2.94, "oxygen_bond_angstrom": 1.554, "share_of_its_oxygens_on_Si": 0.4, "share_of_its_oxygens_on_Hf": 0.8}, "C": {"effective_coordination_number": 2.44, "oxygen_bond_angstrom": 1.221, "share_of_its_oxygens_on_Si": 0.0, "share_of_its_oxygens_on_Hf": 0.8}}, "Si_O_Si_bridges": 46, "oxygens_on_one_Si": 4, "O_O_bonds": 0}, "structure_from_the_learned_potentials": {"cell_angstrom": [10.5, 10.5, 28.0], "elements": "O Si O Si O O O Si Si Si Si O O O O O O O Si O O O O O O O O Si Si O O O Si Si Si Si O O O O O Si O Si Si O O Si O O O Si Si Si O O Si O O O O O O O O O O Si Si O O Si O O O Hf Hf O O O O Hf Hf O O Hf O O O Hf Hf O Hf O O O O O O Hf Hf Hf O Hf Hf O O O O O O O O O Hf Hf Hf O O O O Hf Hf O O O Hf O O Hf O Hf Hf O Hf O O O O Hf O O O O C O O Be O O Be O C O", "tags": "0001110010001000011100110010001011000011000011100001111111001111101111101221112211222212211111211122221112111111111222212222221111212121221222221111111111", "positions_angstrom": [[5.39, 8.342, 5.93], [2.246, 3.444, 6.013], [2.34, 6.485, 7.997], [2.406, 8.982, 11.636], [9.064, 5.179, 10.796], [6.025, 9.929, 12.909], [1.194, 2.421, 5.296], [0.856, 8.887, 6.512], [7.796, 4.332, 10.228], [4.861, 2.137, 6.628], [2.404, 6.354, 6.368], [0.125, 1.775, 7.621], [9.62, 9.467, 10.501], [1.341, 10.381, 6.074], [5.27, 7.155, 8.245], [6.27, 3.005, 6.64], [5.158, 4.375, 8.488], [3.309, 3.64, 10.046], [1.641, 1.34, 11.339], [5.714, 5.422, 13.934], [3.773, 2.955, 5.721], [7.704, 4.504, 8.524], [8.818, 9.818, 12.994], [5.352, 2.963, 13.39], [3.962, 6.274, 6.0], [1.108, 8.76, 8.109], [2.384, 8.064, 10.287], [6.443, 4.4, 7.493], [5.823, 9.786, 6.543], [7.312, 9.922, 5.954], [7.307, 0.219, 10.251], [1.628, 7.661, 5.773], [5.471, 4.391, 12.63], [7.044, 1.674, 10.885], [0.986, 2.712, 8.601], [5.941, 8.342, 9.101], [6.418, 5.698, 6.5], [5.719, 9.681, 8.172], [2.636, 0.066, 11.332], [0.908, 8.894, 12.343], [4.353, 1.982, 8.179], [0.433, 1.247, 6.117], [5.031, 0.62, 6.07], [8.786, 10.09, 6.507], [10.11, 9.866, 12.003], [5.216, 8.707, 10.486], [3.715, 8.58, 12.544], [1.553, 7.498, 9.011], [9.752, 8.802, 6.244], [9.444, 0.815, 5.655], [1.853, 4.984, 5.678], [2.69, 4.029, 11.484], [0.104, 5.168, 10.252], [5.319, 8.685, 12.101], [0.224, 0.883, 11.994], [3.246, 0.8, 15.096], [7.434, 0.161, 13.38], [5.577, 2.278, 10.423], [0.121, 3.906, 9.248], [8.699, 10.322, 8.122], [7.551, 8.254, 9.348], [6.208, 7.432, 12.495], [6.543, 4.6, 11.364], [0.317, 6.616, 9.577], [1.466, 1.751, 9.795], [2.088, 3.343, 7.612], [1.34, 4.937, 11.326], [8.333, 9.684, 9.546], [4.627, 3.067, 9.33], [8.115, 2.749, 10.338], [7.383, 1.51, 12.463], [5.295, 6.881, 6.643], [6.195, 0.688, 18.951], [7.816, 0.525, 22.7], [7.488, 9.275, 20.887], [4.886, 2.359, 18.592], [7.414, 0.868, 16.972], [8.99, 7.92, 17.554], [10.257, 0.53, 22.649], [4.959, 9.281, 20.691], [5.79, 2.08, 16.635], [2.199, 7.69, 17.292], [1.126, 4.025, 21.176], [2.565, 4.024, 22.702], [5.006, 7.529, 22.649], [8.962, 5.775, 22.276], [8.515, 2.488, 17.39], [7.816, 4.025, 22.704], [2.239, 2.275, 20.888], [10.085, 2.082, 18.492], [4.556, 5.651, 18.719], [6.443, 9.362, 17.144], [4.201, 5.77, 15.402], [3.384, 4.013, 15.147], [2.566, 0.524, 22.702], [8.952, 0.155, 18.151], [0.197, 6.922, 16.439], [0.886, 0.509, 19.086], [7.488, 2.276, 20.888], [3.71, 5.774, 22.277], [3.711, 9.273, 22.276], [6.376, 4.026, 21.177], [2.248, 2.612, 12.175], [6.877, 7.436, 17.009], [10.352, 9.32, 18.61], [2.238, 9.275, 20.887], [3.654, 0.465, 18.59], [6.252, 7.416, 18.917], [9.624, 4.136, 13.925], [0.715, 3.799, 18.874], [5.623, 7.674, 15.184], [5.966, 4.047, 19.043], [0.948, 2.013, 16.956], [3.44, 3.964, 18.925], [2.04, 3.81, 17.419], [1.125, 0.525, 21.176], [8.962, 2.275, 22.277], [10.257, 4.03, 22.646], [10.211, 2.282, 20.692], [3.439, 2.406, 17.074], [7.817, 7.525, 22.701], [1.126, 7.525, 21.174], [8.961, 9.275, 22.276], [2.566, 7.523, 22.7], [10.21, 9.284, 20.69], [10.209, 5.784, 20.69], [4.91, 9.388, 18.56], [1.12, 9.445, 16.976], [3.725, 7.609, 18.673], [2.441, 0.536, 16.923], [2.238, 5.774, 20.887], [4.457, 2.324, 15.092], [6.375, 7.525, 21.176], [3.073, 7.388, 15.262], [6.375, 0.524, 21.175], [5.536, 5.797, 16.914], [7.488, 5.774, 20.89], [10.257, 7.53, 22.646], [1.038, 7.681, 18.976], [3.711, 2.274, 22.278], [4.961, 2.281, 20.693], [5.006, 4.029, 22.648], [5.007, 0.526, 22.648], [4.959, 5.784, 20.692], [10.329, 4.269, 14.819], [0.556, 4.419, 15.718], [3.75, 9.209, 16.743], [4.216, 8.433, 15.471], [3.909, 4.802, 12.228], [8.528, 6.508, 15.979], [6.109, 6.927, 13.855], [2.866, 5.694, 17.164], [9.486, 7.087, 16.631], [7.474, 0.476, 14.967]]}, "structure_after_r2SCAN": {"cell_angstrom": [10.5, 10.5, 28.0], "elements": "O Si O Si O O O Si Si Si Si O O O O O O O Si O O O O O O O O Si Si O O O Si Si Si Si O O O O O Si O Si Si O O Si O O O Si Si Si O O Si O O O O O O O O O O Si Si O O Si O O O Hf Hf O O O O Hf Hf O O Hf O O O Hf Hf O Hf O O O O O O Hf Hf Hf O Hf Hf O O O O O O O O O Hf Hf Hf O O O O Hf Hf O O O Hf O O Hf O Hf Hf O Hf O O O O Hf O O O O C O O Be O O Be O C O", "tags": "0001110010001000011100110010001011000011000011100001111111001111101111101221112211222212211111211122221112111111111222212222221111212121221222221111111111", "positions_angstrom": [[5.39, 8.342, 5.93], [2.246, 3.444, 6.013], [2.34, 6.485, 7.997], [2.429, 8.956, 11.622], [9.05, 5.161, 10.786], [6.057, 9.809, 12.793], [1.194, 2.421, 5.296], [0.856, 8.887, 6.512], [7.811, 4.288, 10.192], [4.861, 2.137, 6.628], [2.404, 6.354, 6.368], [0.125, 1.775, 7.621], [9.707, 9.392, 10.4], [1.341, 10.381, 6.074], [5.27, 7.155, 8.245], [6.27, 3.005, 6.64], [5.158, 4.375, 8.488], [3.385, 3.629, 10.113], [1.652, 1.301, 11.313], [5.782, 5.182, 13.774], [3.773, 2.955, 5.721], [7.704, 4.504, 8.524], [8.828, 9.694, 12.833], [5.157, 2.774, 13.053], [3.962, 6.274, 6.0], [1.108, 8.76, 8.109], [2.409, 8.037, 10.276], [6.443, 4.4, 7.493], [5.823, 9.786, 6.543], [7.312, 9.922, 5.954], [7.367, 0.159, 10.25], [1.628, 7.661, 5.773], [5.446, 4.247, 12.479], [7.091, 1.628, 10.836], [0.986, 2.712, 8.601], [5.941, 8.342, 9.101], [6.418, 5.698, 6.5], [5.719, 9.681, 8.172], [2.658, 0.036, 11.302], [0.937, 8.845, 12.311], [4.353, 1.982, 8.179], [0.433, 1.247, 6.117], [5.031, 0.62, 6.07], [8.786, 10.09, 6.507], [10.151, 9.79, 11.916], [5.15, 8.722, 10.435], [3.727, 8.543, 12.555], [1.553, 7.498, 9.011], [9.752, 8.802, 6.244], [9.444, 0.815, 5.655], [1.853, 4.984, 5.678], [2.664, 4.013, 11.502], [0.089, 5.165, 10.251], [5.321, 8.584, 12.03], [0.227, 0.822, 11.924], [2.879, 0.521, 14.568], [7.464, 0.033, 13.23], [5.64, 2.206, 10.333], [0.121, 3.906, 9.248], [8.699, 10.322, 8.122], [7.548, 8.223, 9.344], [6.17, 7.267, 12.271], [6.488, 4.524, 11.218], [0.319, 6.611, 9.58], [1.506, 1.761, 9.78], [2.088, 3.343, 7.612], [1.314, 4.907, 11.328], [8.371, 9.63, 9.524], [4.66, 3.051, 9.327], [8.165, 2.713, 10.312], [7.396, 1.44, 12.415], [5.295, 6.881, 6.643], [5.834, 0.417, 18.468], [7.494, 0.234, 22.162], [7.165, 8.984, 20.348], [4.505, 2.097, 18.077], [7.093, 0.652, 16.692], [8.659, 7.68, 16.988], [9.934, 0.239, 22.111], [4.637, 8.99, 20.152], [5.434, 1.78, 16.151], [1.845, 7.411, 16.727], [0.803, 3.734, 20.637], [2.242, 3.732, 22.164], [4.684, 7.238, 22.11], [8.639, 5.484, 21.737], [8.157, 2.292, 17.033], [7.493, 3.734, 22.166], [1.916, 1.984, 20.349], [9.784, 1.822, 17.999], [4.202, 5.379, 18.186], [6.087, 9.097, 16.681], [3.867, 5.507, 14.844], [3.036, 3.736, 14.726], [2.243, 0.233, 22.163], [8.616, -0.076, 17.816], [-0.167, 6.654, 15.851], [0.608, 0.212, 18.525], [7.166, 1.985, 20.35], [3.388, 5.483, 21.738], [3.389, 8.982, 21.737], [6.053, 3.735, 20.638], [2.231, 2.576, 12.166], [6.518, 7.182, 16.528], [10.019, 9.038, 18.074], [1.915, 8.984, 20.349], [3.301, 0.174, 18.058], [5.906, 7.123, 18.422], [8.969, 3.699, 13.595], [0.41, 3.532, 18.341], [5.268, 7.464, 14.748], [5.612, 3.759, 18.502], [0.582, 1.75, 16.405], [3.088, 3.691, 18.363], [1.699, 3.541, 16.849], [0.802, 0.234, 20.638], [8.639, 1.984, 21.739], [9.934, 3.739, 22.107], [9.888, 1.991, 20.153], [3.066, 2.096, 16.557], [7.494, 7.234, 22.163], [0.803, 7.234, 20.635], [8.639, 8.984, 21.738], [2.243, 7.232, 22.161], [9.887, 8.993, 20.151], [9.887, 5.493, 20.152], [4.526, 9.1, 18.027], [0.732, 9.156, 16.414], [3.37, 7.338, 18.126], [2.057, 0.241, 16.412], [1.916, 5.482, 20.349], [4.091, 2.033, 14.646], [6.053, 7.234, 20.637], [2.711, 7.092, 14.694], [6.052, 0.233, 20.637], [5.167, 5.552, 16.404], [7.166, 5.483, 20.351], [9.934, 7.239, 22.108], [0.699, 7.406, 18.424], [3.388, 1.983, 21.739], [4.638, 1.99, 20.155], [4.683, 3.738, 22.11], [4.684, 0.235, 22.109], [4.637, 5.492, 20.153], [9.78, 3.897, 14.385], [0.127, 4.118, 15.158], [3.362, 8.936, 16.183], [3.819, 8.198, 14.858], [3.846, 4.848, 12.282], [8.153, 6.31, 15.382], [6.022, 6.692, 13.607], [2.512, 5.432, 16.611], [9.128, 6.854, 16.042], [7.512, 0.24, 14.801]]}, "run_times": ["melt and quench of 2 cells with the learned potential PET-MAD, 64 runs (154 atoms): 2,190 to 4,213 s each on 4 vCPUs (AMD EPYC, Intel Xeon).", "r²SCAN relaxation, 121 runs (154 atoms): 111 to 4,008 s each on 16 vCPUs (AMD EPYC, Intel Xeon).", "HSE06 single point, 4 runs (154 atoms): 328 to 388 s each on 16 vCPUs (AMD EPYC)."]}